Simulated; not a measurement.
{"formula": "V5Au", "space_group": "Cmmm", "property": "orbital make-up of the electronic states", "method": {"name": "r²SCAN, with Löwdin's projections of the states", "program": "our DFT code", "known_error": "In our tests on 61 crystals, our DFT code and VASP agreed within 0.05 eV on a centre and 1 point on a share nine times in ten, but another choice of orbitals often changes a share by 10 to 60% of itself, and typically moves a centre by 0.1 eV, or by 0.3 for an early metal's d and 0.7 for a metal's p."}, "notes": ["Our DFT code projects the states on free atoms' orbitals, made orthogonal by Löwdin's method, and our own script averages over energy, so counts and shares are approximate.", "A shell's centre is the mean energy of the middle 80% of its filled states, over all its element's atoms, and its marks are the means around their 10% and 90% points. Its count includes its share of the bonds, so a formally empty shell has one too.", "Energies are from the Fermi level, and states are counted down to −12 eV, or −17 for V 3d. A shell may have gaps between its marks, so its centre is a mean and needn't be a level. Weight in a distant band can pull a mark far out, and the centre too.", "Densities of states are of both spins, and are converged to about 5%, except beside narrow peaks and in dips. Those at the Fermi level are averaged over about 0.1 eV, so beside a steep edge they take in its tail.", "The rest of the states lies in shells that aren't named, such as most elements' outer s, or in no orbital, as between the atoms. Most metals' empty p shells aren't projected on, so their neighbours' counts and shares take in part of that weight.", "These states are calculated without spin–orbit coupling, which would split Au 5d.", "The remaining notes are on the crystal's structure and ground state.", "r²SCAN can give a metal moments that are too large, or that the real one lacks, and can choose the wrong order."], "caution": "The crystal's structure or ground state is in some doubt; see the notes after the results.", "structure": {"cell": {"a": 4.364, "b": 12.425, "c": 3.112}, "sites": [["V", "2a", 0, 0, 0], ["V", "4i", 0, 0.3209, 0], ["V", "4j", 0, 0.1663, 0.5], ["Au", "2c", 0.5, 0, 0.5]], "relaxed_in": "r²SCAN", "starting_structure": "a calculated one from the Alexandria database"}, "values": {"filled_shells": {"V 3d": {"electrons_per_atom": 4.0, "centre_eV": -1.51, "lower_mark_eV": -3.5, "upper_mark_eV": -0.4}, "Au 5d": {"electrons_per_atom": 9.5, "centre_eV": -5.82, "lower_mark_eV": -6.4, "upper_mark_eV": -4.0}}, "states_at_the_fermi_level_per_eV_per_atom": 0.78, "mean_states_per_eV_per_atom_in_ranges_from_the_fermi_level": {"−1.5 to 0 eV": 1.38, "−0.3 to 0 eV": 0.95, "0 to 0.3 eV": 0.79, "0 to 1.5 eV": 0.93}, "shares_at_the_fermi_level_percent": {"V 3d": 83, "Au 5d": 3, "the rest": 14}, "states_at_the_fermi_level_per_eV_per_atom_of_its_element": {"V 3d": 0.78, "Au 5d": 0.15}}, "ground_state": {"method": "r²SCAN", "program": "our DFT code", "energy_above_hull_meV_per_atom": 30, "magnetic_order": "antiferromagnetic"}, "notes_on_the_results": {"notes": ["Within 1.5 eV of the Fermi level the density of states, per eV and atom and averaged over about 0.1 eV, is highest (1.91) at −1.10 eV. It stays above half of that from −1.88 to −0.18 eV. Within 1.5 eV of the Fermi level it is lowest (0.76) at +0.70 eV.", "The remaining notes are on the crystal's structure and ground state.", "In its magnetic order, a distortion strains the crystal by up to 0.2%, which is averaged out in the structure that is given."]}, "run_times": {"this_property": ["Our DFT code, r²SCAN single point with density of states (12 atoms, 330 k-points, 1,848-point k-mesh for the density of states, spin-polarised): 1.7 min on 16 vCPUs (Intel Xeon)."]}}